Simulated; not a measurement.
{"kind": "the pinning of a ferroelectric domain wall by a point defect", "material": "PbTiO₃", "phase": "the tetragonal perovskite (P4mm), whose non-polar parent is cubic", "condition": "on its own relaxed lattice", "wall": "head-to-tail 90° wall on (101)", "defect": "Sr in place of Pb, neutral", "site": "at (0, 0, 0) of the non-polar parent's cell", "method": "Plane-wave PAW DFT at 0 K, with no applied field and no zero-point energy, in our DFT code, whose builds are named with the runs below. The main method is r²SCAN+rVV10, on whose forces the structures were relaxed. The periodic cell has 260 sites and two walls, and is 37 Å long. Its vectors are held at the clean cell's for each place. The defect repeats every 9.6 Å along the wall, one to 89 Å², and every energy is for that area. One wall was put at 7 places, 1.4 Å apart. At each, the defect began on its own site, wherever the switching had carried that, and its diffusion wasn't searched. Deep in a domain the defect lies 10.0 Å or more from either wall. Each time DFT relaxed it, the learned potential PET-MAD then relaxed 11 shaken copies, and DFT tried the lowest other forms that it found, and those from the wall's other places, if any. These walls slide easily, so each was held in place by one weighted sum of the polar shifts about it, with steps that PET-MAD proposed, and the barriers are read from those seven energies, which makes them lower bounds. At the lowest place the wall was then let go. The values in r²SCAN, PBEsol, LDA and HSE06 are single points on the main method's structures, which tend to agree better than separate relaxations would. In one test such points' barriers in the LDA and HSE06 changed by 15 mJ/m² with the cell's length, which is more than this wall's whole barrier, so those aren't given. Our DFT code's energies are on a shifted 2×2×1 k-mesh, at a cutoff of 540 eV (510 in HSE06). Its search for lower electronic states was on for each of those points, which were closed shells, without spin.", "numerical_checks": "For 55 cases in AlN, GaN and ZnO, a cell of 1.5 or 2 times the area, with longer columns, changed 54 bindings by 0.012 eV on average (7% of their mean size, and 0.15 eV at most, though some under 0.04 eV rose by half or more), and one by 0.22 eV, or 46% (GaN's N vacancy with a charge of +3, which took another form in the wider cell). But the barrier through the defect, less the clean wall's, fell in 46 of the 47 that have one, on average by about 100% of its mean size, and in nine enough to change its sign. For three defects in PbTiO₃, at 2.25 times the area, those two changes were 27% and 87%. For six at HfO₂'s Pbca wall, at twice the area, they were 7% and 104%, and for a charged vacancy the second changed sign. At another of HfO₂'s (010) walls three bindings fell by 8 to 38%, most for a charged vacancy that had held the wall partway through a step. So barriers, and such bindings, hold only for the cell that is named. Other walls of fluorites, and the niobates, hadn't been compared so. In 16 cases VASP's bindings on the same structures differed by 4% on average. Three times as many shaken copies changed none of 15 defects in AlN, HfO₂ and PbTiO₃ by over 1 meV, but shakes can miss a lower form altogether. Only fluorites can have had such starts, and the method says if they did. ", "series": ["The head-to-tail 90° wall on (101), in PbTiO₃, on its own relaxed lattice, with a defect at (0, 0, 0) of the non-polar parent's cell, in a supercell of 260 sites, changing the defect"], "lab_check": "No measured barrier or binding energy was found, nor any directly measured wall energy, so those are unchecked. The check on walls' widths was missed. In the main method PbTiO₃'s 90° wall has a width 2ξ of 3.5 Å, against 10 to 15 Å imaged at room temperature (65 to 77% less), and its energy of 70 mJ/m² is 40% above an estimate from those images (both as quoted in arXiv:cond-mat/0109257). Its 180° wall on SrTiO₃'s lattice goes from −90% to +90% in 1.4 cells, against 2 to 3 (arXiv:2209.01912). BaTiO₃'s 90° wall couldn't be compared, since its unstrained tetragonal phase is unstable at 0 K. PbTiO₃'s c/a is 1.086 in the main method and 1.167 in plain r²SCAN, against 1.064 at room temperature (2 and 10% more; doi:10.1107/S2052520616005114). Fe paired with an oxygen vacancy pins walls more than Nb does, as the hardening of PZT suggests (PMC5458888).", "frame": "The wall lies in the xy plane, with the domain A above it and B below, and a step moves it upwards, so that B grows. From the non-polar parent, A's cations are shifted against its anions towards +x, and B's towards −x, and at a 90° wall both towards +z as well. A row is a line of atoms along x.", "meanings": "The binding energy is how far the lowest of the wall's places lies below the defect deep in the domain that it prefers. It's about zero or negative for a defect that repels the wall. The highest climb is the largest rise from any place to a later one as the wall passes, where steps beyond those calculated are taken to have the clean barrier.", "binding_energy_eV": {"r²SCAN+rVV10": 0.044, "r²SCAN": 0.042, "PBEsol": 0.024, "LDA": 0.012, "HSE06": 0.024}, "energy_deep_in_B_less_that_deep_in_A_eV": {"r²SCAN+rVV10": 0.0, "r²SCAN": 0.0, "PBEsol": 0.0, "LDA": 0.001, "HSE06": 0.001}, "clean_wall's_barrier_eV": {"r²SCAN+rVV10": 0.043, "r²SCAN": 0.047, "PBEsol": 0.047}, "highest_climb_to_pass_the_defect_upwards_and_downwards_eV": {"r²SCAN+rVV10": [0.087, 0.087], "r²SCAN": [0.089, 0.089], "PBEsol": [0.072, 0.071]}, "as_the_wall_passes": {"states": ["defect deep in A", "wall 4.3 Å below the defect", "wall 2.9 Å below the defect", "wall 1.5 Å below the defect", "wall 0.1 Å below the defect", "wall 1.4 Å above the defect", "wall 2.7 Å above the defect", "wall 4.2 Å above the defect", "defect deep in B"], "energies_eV": {"r²SCAN+rVV10": [0.0, -0.014, 0.015, -0.04, -0.044, -0.033, 0.036, 0.003, 0.0], "r²SCAN": [0.0, -0.013, 0.019, -0.039, -0.042, -0.032, 0.041, 0.004, 0.0], "PBEsol": [0.0, -0.01, 0.029, -0.024, -0.021, -0.02, 0.048, 0.006, 0.0], "LDA": [0.0, -0.008, -0.01, -0.001, -0.012, 0.012, 0.001], "HSE06": [0.0, -0.011, -0.023, -0.021, -0.024, 0.01, 0.001]}}, "in_r²SCAN+rVV10": {"clean_wall_energy_mJ_per_m2": 69, "single_domain": {"lattice_Å": {"a": 3.875, "c": 4.21}, "change_of_polarisation_as_the_wall_passes_by_Berry_phases_µC_per_cm2": 142.2}, "deep_in_A": {"Sr in place of Pb": {"distances_to_the_nearest_counter_ions_Å": [2.6, 2.62, 2.62, 2.62, 2.68, 2.68], "Bader_charge": 1.64}, "furthest_move_of_a_host_atom": "O, by 0.08 Å"}, "deep_in_B": {"Sr in place of Pb": {"distances_to_the_nearest_counter_ions_Å": [2.6, 2.62, 2.62, 2.62, 2.68, 2.68], "Bader_charge": 1.64}, "furthest_move_of_a_host_atom": "O, by 0.07 Å"}, "at_the_lowest_of_the_wall's_places": {"Sr in place of Pb": {"distances_to_the_nearest_counter_ions_Å": [2.61, 2.67, 2.67, 2.69, 2.7, 2.8], "Bader_charge": 1.64}, "furthest_move_of_a_host_atom": "O, by 0.06 Å"}}, "from_the_last_filled_level_to_the_first_empty_one_on_the_k-mesh_deep_in_A_deep_in_B_and_at_the_lowest_place_eV": {"r²SCAN+rVV10": [2.36, 2.36, 2.36], "HSE06": [3.26, 3.26, 3.26], "with_the_walls_and_no_defect": {"r²SCAN+rVV10": 2.36, "HSE06": 3.27}}, "structure_in_r²SCAN+rVV10": {"about": "The atoms within 3.9 Å of the defect at the lowest of the wall's places, in Å from it.", "atoms": ["Sr 0.000 0.000 0.000", "O 0.029 0.000 2.609", "O 1.394 -1.939 1.194", "O 1.395 1.940 1.194", "O -1.438 -1.941 1.194", "O -1.438 1.942 1.194", "O -1.342 -1.896 -1.571", "O -1.343 1.896 -1.571", "O 2.807 0.000 -0.239", "O -2.825 0.000 -0.234", "O 1.486 1.917 -1.631", "O 1.486 -1.916 -1.632", "O 0.171 0.000 -3.028", "Ti -0.042 1.944 -2.797", "Ti -0.041 -1.944 -2.798", "Ti -2.844 -1.934 0.043", "Ti -2.844 1.934 0.043", "Ti 0.258 1.914 2.852", "Ti 0.258 -1.915 2.852", "Ti 2.852 1.935 0.033", "Ti 2.851 -1.935 0.034", "Pb 2.716 0.000 -2.703", "Pb -2.479 0.000 2.983", "Pb -0.007 -3.889 0.164", "Pb -0.006 3.889 0.165"]}, "run_times": ["r²SCAN+rVV10 relaxation of the unit cell in our DFT code, with starts or steps proposed by the learned potential PET-MAD, and its Berry phases (5 atoms): 31 s on 8 vCPUs (AMD EPYC).", "r²SCAN+rVV10 relaxations and elastic bands of a clean wall in our DFT code, with starts or steps proposed by the learned potential PET-MAD (65 atoms): 1,743 s on 8 vCPUs (AMD EPYC).", "r²SCAN+rVV10 single points in our DFT code, with a search for lower electronic states (65 atoms): 338 s on 8 vCPUs (AMD EPYC).", "r²SCAN+rVV10 relaxations of the clean wall in the defect's cell, in our DFT code, with starts or steps proposed by the learned potential PET-MAD (260 atoms): 1,475 s on 32 vCPUs (AMD EPYC).", "r²SCAN+rVV10 relaxations of the defect with the wall at one place, in our DFT code, with starts or steps proposed by the learned potential PET-MAD, 10 runs (260 atoms): 138 to 1,279 s each on 16 vCPUs (AMD EPYC).", "r²SCAN+rVV10 relaxations in our DFT code, where the defect's forms at the wall's places differed, from each other's: 8 s on 16 vCPUs (AMD EPYC).", "r²SCAN+rVV10 single points in our DFT code, with a search for lower electronic states, 2 runs (260 atoms): 1,454 to 4,242 s each on 16 vCPUs (AMD EPYC).", "r²SCAN single points in our DFT code, with a search for lower electronic states, 2 runs (260 atoms): 1,357 to 3,066 s each on 16 vCPUs (AMD EPYC).", "PBEsol single points in our DFT code, with a search for lower electronic states, 2 runs (260 atoms): 357 to 1,114 s each on 16 vCPUs (AMD EPYC).", "LDA single points in our DFT code, with a search for lower electronic states, 2 runs (260 atoms): 306 to 853 s each on 16 vCPUs (AMD EPYC).", "HSE06 single points in our DFT code, with a search for lower electronic states, 2 runs (260 atoms): 188 to 327 s each on one H200."]}